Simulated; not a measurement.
{"material": "amorphous B₄₀Si₂₄Al₂₃Ti₁₃ oxide", "family": "silicate glasses and oxynitrides", "design": {"base": "B", "second": "Al", "second_percent": 23, "third": "Si", "third_percent": 24, "fourth": "Ti", "fourth_percent": 13, "nitrogen": 0}, "nominal_atomic_percent": {"Al": 8.57, "B": 14.9, "O": 62.76, "Si": 8.94, "Ti": 4.84}, "method": "One cell of this glass, which learned potentials quenched from the melt and DFT then relaxed. One cell's values scatter about the glass's. Springs kept the hot anions from pairing. So fast a quench leaves more disorder than a real glass has, and the composition may really crystallise or unmix. VASP then calculated the cells in r²SCAN+rVV10 at one k-point, without spin. A cell counts as relaxed if no force is over 0.15 eV/Å. A learned potential proposes how the ions follow a strain or a field, and directions in which it slides are pinned. That can leave one cell's modulus a fifth too high. The moduli are Voigt's averages, an upper bound. Neighbours are counted within 1.32 times the cation's usual distance to its three nearest anions, and their means are over the cations. The mean bond length averages each kind of bond's median. The formation energy is from the elements' crystals and molecules, whose runs had their own cutoff and k-meshes, with no correction. The electrons' responses are plain r²SCAN's. The spectrum is of independent electrons on a finer mesh, with the empty bands raised by HSE06's shift. Tauc's line is fitted where α is 30,000 to 100,000 per cm, and no gap is given where it ends well below the cells' lowest transitions. The index is at 633 nm, from ε∞ in a finite field, with that spectrum's dispersion.", "check_against_measurements": {"summary": "Against measurements on dense films and bulk glasses of oxides and oxynitrides, this method's mean error, and its root-mean-square error in a change, were: density 1% low and 5% (45 cases); Young's modulus 18% low and 21% (29 cases); index 1% high and 3% (34 cases); dielectric constant κ 3% low and 37% (76 cases); Tauc gap 13% low and 23% (31 cases, and 1 with no value). Over amorphous materials of all sorts, they were 1% high and 2% for 50 bond lengths, and 1% high and 13% for 53 coordination numbers. No formation energy or thermal conductivity was compared.", "properties": {"density": {"bar": "met", "least_change_taken_as_resolved": "12%"}, "Young's modulus": {"bar": "missed, with an error in a change of 21% (23% among films), against a bar of 11% and 64% for predicting no change", "least_change_taken_as_resolved": "26%"}, "refractive index": {"bar": "missed, with an error in a change of 4.1% among films, against a bar of 3.5% and 19% for predicting no change", "least_change_taken_as_resolved": "7%"}, "dielectric constant κ": {"bar": "missed, with an error in a change of 37% (45% among films), against a bar of 15% and 90% for predicting no change", "least_change_taken_as_resolved": "57%"}, "Tauc gap": {"bar": "missed, with an error in a change of 23%, against a bar of 9% and 39% for predicting no change", "least_change_taken_as_resolved": "26%"}, "mean bond length": {"bar": "missed, with an error in a change of 2.7% among films, against a bar of 2% and 22% for predicting no change", "least_change_taken_as_resolved": "4%"}, "mean coordination number": {"bar": "missed, with an error in a change of 13% (15% among films), against a bar of 10% and 69% for predicting no change", "least_change_taken_as_resolved": "17%"}}}, "atoms_in_the_cell": {"Al": 9, "B": 15, "O": 64, "Si": 9, "Ti": 5}, "density_g_per_cm3": 2.413, "youngs_modulus_gpa": 53.212, "mean_coordination": 3.789, "mean_bond_length_angstrom": 1.62, "formation_energy_ev_per_atom": -2.872, "static_dielectric_constant": 5.861, "refractive_index": 1.614, "tauc_gap_ev": 4.673, "bulk_modulus_gpa": 34.714, "shear_modulus_gpa": 21.379, "electronic_dielectric_constant": 2.551, "hse06_gap_between_levels_at_gamma_ev": 4.7, "failures": [], "structure_from_the_learned_potential": {"cubic_cell_side_angstrom": 10.929, "positions_angstrom": {"Al": [[4.796, 3.495, 2.731], [3.923, 5.449, 1.099], [2.058, 4.285, 6.133], [4.099, 9.155, 4.645], [3.477, 10.042, 7.119], [1.363, 9.904, 9.447], [3.343, 8.49, 1.073], [7.199, 9.41, 10.044], [3.229, 1.489, 5.224]], "B": [[8.103, 6.133, 10.165], [1.346, 6.489, 1.57], [10.037, 0.551, 8.626], [9.094, 1.297, 6.364], [10.668, 10.248, 2.426], [1.594, 10.742, 0.926], [2.479, 5.291, 8.499], [4.49, 4.595, 9.75], [0.519, 2.131, 6.013], [4.505, 2.625, 0.228], [8.407, 9.707, 1.438], [10.56, 3.051, 2.242], [1.162, 4.887, 10.601], [5.097, 7.807, 7.119], [8.722, 4.117, 3.604]], "O": [[2.041, 5.57, 7.255], [4.55, 6.008, 10.426], [9.327, 0.546, 7.46], [7.088, 7.063, 2.628], [4.539, 7.222, 8.196], [3.553, 10.694, 5.414], [7.463, 5.651, 0.34], [0.48, 9.65, 3.367], [5.658, 9.003, 3.954], [8.12, 9.082, 8.554], [3.572, 8.511, 10.263], [3.51, 3.204, 6.095], [4.545, 0.027, 8.111], [5.337, 1.682, 5.788], [0.614, 3.342, 6.671], [4.895, 8.067, 1.664], [9.329, 10.074, 2.371], [3.24, 2.268, 3.621], [8.695, 9.511, 0.11], [10.682, 7.837, 8.097], [7.864, 1.482, 5.849], [3.204, 4.388, 2.39], [8.678, 3.503, 7.68], [5.781, 4.042, 9.551], [2.822, 8.409, 3.735], [5.436, 3.807, 4.282], [4.213, 8.543, 6.342], [10.243, 1.696, 9.354], [2.486, 9.938, 1.462], [2.679, 6.786, 1.289], [3.889, 3.902, 0.005], [0.766, 5.451, 0.883], [0.978, 3.531, 10.424], [0.362, 0.171, 1.496], [4.998, 2.346, 1.435], [10.555, 10.335, 9.087], [1.673, 0.423, 10.594], [10.105, 1.92, 5.665], [4.481, 1.8, 10.073], [6.721, 10.29, 6.634], [6.427, 7.776, 6.881], [0.687, 7.801, 5.173], [0.732, 7.159, 2.573], [7.912, 4.526, 2.61], [5.966, 4.256, 6.788], [6.212, 8.017, 10.122], [7.109, 9.547, 1.815], [6.346, 10.878, 10.114], [9.978, 3.614, 3.313], [1.007, 2.833, 2.282], [5.475, 5.068, 1.931], [8.809, 8.536, 6.079], [6.453, 1.672, 8.137], [1.516, 1.384, 5.623], [3.657, 4.621, 8.629], [8.412, 4.175, 4.911], [2.017, 9.87, 7.907], [9.985, 5.745, 6.417], [1.737, 5.636, 9.634], [9.192, 6.934, 10.316], [9.928, 2.58, 1.132], [1.642, 4.349, 4.451], [0.674, 8.629, 10.502], [7.728, 5.725, 8.907]], "Si": [[5.137, 3.364, 5.764], [7.013, 5.634, 1.876], [4.748, 7.522, 9.774], [5.416, 0.833, 9.19], [1.222, 8.245, 3.729], [7.568, 8.933, 7.025], [6.551, 0.958, 6.653], [6.176, 8.428, 2.552], [2.169, 3.465, 3.237]], "Ti": [[10.316, 7.524, 6.412], [9.617, 4.027, 6.289], [10.012, 8.433, 9.691], [0.248, 1.958, 10.867], [7.006, 4.183, 8.278]]}}, "structure_relaxed_by_dft": {"cubic_cell_side_angstrom": 10.976, "positions_angstrom": {"Al": [[4.814, 3.511, 2.752], [3.955, 5.459, 1.1], [2.056, 4.306, 6.157], [4.12, 9.208, 4.685], [3.497, 10.101, 7.159], [1.333, 9.967, 9.467], [3.366, 8.515, 1.035], [7.24, 9.442, 10.071], [3.239, 1.502, 5.248]], "B": [[8.115, 6.181, 10.211], [1.376, 6.519, 1.575], [10.046, 0.546, 8.663], [9.12, 1.307, 6.391], [10.718, 10.266, 2.44], [1.58, 10.765, 0.926], [2.494, 5.304, 8.536], [4.521, 4.605, 9.791], [0.514, 2.145, 6.034], [4.538, 2.63, 0.237], [8.443, 9.724, 1.439], [10.619, 3.054, 2.263], [1.176, 4.901, 10.653], [5.143, 7.85, 7.148], [8.767, 4.143, 3.624]], "O": [[2.054, 5.586, 7.289], [4.588, 6.025, 10.472], [9.344, 0.559, 7.495], [7.086, 7.102, 2.646], [4.615, 7.232, 8.224], [3.576, 10.753, 5.452], [7.49, 5.701, 0.352], [0.488, 9.671, 3.384], [5.673, 9.059, 3.975], [8.151, 9.123, 8.577], [3.625, 8.523, 10.284], [3.516, 3.224, 6.122], [4.568, 0.032, 8.15], [5.348, 1.701, 5.829], [0.604, 3.371, 6.681], [4.904, 8.134, 1.679], [9.381, 10.057, 2.37], [3.26, 2.289, 3.644], [8.725, 9.539, 0.102], [10.719, 7.886, 8.121], [7.886, 1.503, 5.883], [3.226, 4.404, 2.394], [8.696, 3.525, 7.715], [5.814, 4.045, 9.591], [2.827, 8.449, 3.814], [5.448, 3.821, 4.307], [4.251, 8.605, 6.392], [10.252, 1.681, 9.414], [2.478, 9.942, 1.43], [2.715, 6.807, 1.285], [3.923, 3.913, 0.007], [0.787, 5.484, 0.884], [0.994, 3.54, 10.486], [0.36, 0.158, 1.521], [5.019, 2.362, 1.455], [10.579, 10.371, 9.106], [1.635, 0.417, 10.639], [10.144, 1.917, 5.704], [4.521, 1.795, 10.132], [6.756, 10.349, 6.663], [6.471, 7.824, 6.888], [0.662, 7.805, 5.191], [0.771, 7.193, 2.584], [7.962, 4.588, 2.636], [5.982, 4.276, 6.824], [6.265, 8.041, 10.161], [7.143, 9.571, 1.821], [6.392, 10.914, 10.127], [10.02, 3.628, 3.323], [1.023, 2.855, 2.309], [5.504, 5.083, 1.942], [8.848, 8.587, 6.097], [6.474, 1.682, 8.171], [1.526, 1.408, 5.648], [3.682, 4.645, 8.671], [8.462, 4.184, 4.938], [2.034, 9.929, 7.946], [10.004, 5.779, 6.468], [1.744, 5.641, 9.673], [9.22, 6.971, 10.336], [9.998, 2.559, 1.153], [1.666, 4.376, 4.471], [0.672, 8.68, 10.526], [7.726, 5.772, 8.946]], "Si": [[5.147, 3.387, 5.796], [7.04, 5.67, 1.891], [4.802, 7.531, 9.807], [5.449, 0.837, 9.227], [1.23, 8.272, 3.761], [7.603, 8.989, 7.044], [6.571, 0.973, 6.681], [6.189, 8.478, 2.569], [2.189, 3.489, 3.255]], "Ti": [[10.339, 7.557, 6.436], [9.648, 4.057, 6.331], [10.05, 8.468, 9.723], [0.244, 1.972, 10.899], [7.031, 4.225, 8.315]]}}, "run_times": ["melt and quench on the learned potential PET-MAD-S 1.6 (with VASP's single points, to correct its pressure), 6 runs (102 atoms): 3,204 to 7,230 s each on 4 vCPUs (AMD EPYC, Intel Xeon).", "r²SCAN+rVV10 relaxation in VASP, 6 runs (102 atoms): 280 to 1,115 s each on 16 vCPUs (AMD EPYC, Intel Xeon).", "r²SCAN response to a field in VASP, 4 runs (102 atoms): 930 to 2,003 s each on 16 vCPUs (AMD EPYC, Intel Xeon).", "r²SCAN response to a field in VASP (again, by damped steps, as the Born charges had missed their sum rule), 3 runs (102 atoms): 2,031 to 2,158 s each on 16 vCPUs (AMD EPYC).", "r²SCAN+rVV10 force constants in VASP, 4 runs (102 atoms): 537 to 1,519 s each on 16 vCPUs (AMD EPYC, Intel Xeon).", "r²SCAN+rVV10 elastic constants in VASP, 6 runs (102 atoms): 809 to 1,498 s each on 16 vCPUs (AMD EPYC, Intel Xeon).", "HSE06 levels in VASP, 4 runs (102 atoms): 184 to 248 s each on 16 vCPUs (AMD EPYC, Intel Xeon).", "r²SCAN optical spectrum in VASP, 4 runs (102 atoms): 526 to 724 s each on 16 vCPUs (AMD EPYC, Intel Xeon)."]}